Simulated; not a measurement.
{"formula": "Li2MgSi", "space_group": "P-43m", "property": "phonon spectrum", "method": {"name": "harmonic phonons by finite displacements in r²SCAN", "program": "The DFT code for the forces and phonopy 4.13 for the interpolation, with our own scripts for the force constants and sums", "known_error": "In our tests of r²SCAN on insulators without moments, the highest optical frequency at Γ, without any longitudinal shift, was typically 1.3% from the measured one (91 crystals) and the entropy at 298 K 1.2% (62), with nine in ten within about 6 and 4%, but one soft polar mode was 30% too low."}, "notes": ["The force constants are from frozen waves at 4 distinct wavevectors, on a superlattice that is at least 12 Å across.", "The LO–TO splitting is from Born charges and ε∞ found by perturbation theory with r²SCAN.", "The sums over the modes are given whether or not the crystal survives to each temperature, and leave out anharmonicity and thermal expansion.", "An instability between the calculated wavevectors could be missed, as could a weak one to a uniform strain.", "The Debye temperature is that of a Debye spectrum with the same mean frequency, and can lie far from the usual one, which rests on the sound waves.", "The dispersion's lines are in the reciprocal axes of the conventional cell, and run from Γ up to the wave that doubles the primitive cell. A point with * is interpolated, which is least sure for the lowest branches, and can make a real mode imaginary. At ζ = 0 the longitudinal modes have their shift for that direction.", "The remaining notes are on the crystal's structure and ground state.", "A real form can lie above another if it is made at high pressure or temperature. DFT can also misrank two forms, as r²SCAN puts rutile above anatase, and hcp Co above bcc."], "caution": "The crystal's structure or ground state is in some doubt; see the notes after the results.", "structure": {"cell": {"a": 6.348}, "sites": [["Li", "1a", 0, 0, 0], ["Li", "3d", 0.5, 0, 0], ["Li", "4e", 0.227, 0.227, 0.227], ["Mg", "1b", 0.5, 0.5, 0.5], ["Mg", "3c", 0, 0.5, 0.5], ["Si", "4e", 0.7526, 0.7526, 0.7526]], "relaxed_in": "r²SCAN", "starting_structure": "a calculated one from the Materials Project"}, "values": {"has_imaginary_modes": false, "highest_frequency_cm-1": 449, "optical_frequencies_at_gamma_cm-1": [99, 99, 99, 106, 106, 106, 201, 201, 201, 221, 221, 225, 225, 225, 230, 241, 241, 241, 244, 244, 244, 249, 249, 249, 279, 279, 279, 291, 291, 292, 302, 302, 302, 367, 367, 367, 377, 377, 377, 384, 384, 384, 425, 425, 425], "frequencies_at_zone_boundary_cm-1": {"M": [90, 92, 92, 99, 132, 145, 145, 161, 162, 166, 166, 182, 197, 214, 214, 221, 223, 233, 233, 242, 244, 244, 244, 249, 250, 250, 267, 270, 271, 276, 276, 283, 286, 308, 308, 340, 362, 371, 371, 382, 382, 382, 400, 402, 402, 419, 419, 449], "X": [116, 118, 118, 128, 128, 135, 149, 150, 150, 167, 170, 173, 176, 176, 179, 179, 214, 214, 228, 228, 243, 264, 265, 267, 271, 272, 272, 280, 293, 293, 293, 307, 307, 311, 312, 324, 344, 344, 366, 372, 377, 377, 387, 390, 390, 413, 428, 428], "R": [121, 121, 121, 133, 133, 135, 135, 135, 162, 162, 162, 165, 165, 165, 177, 177, 193, 200, 200, 200, 258, 258, 258, 261, 268, 268, 268, 294, 294, 295, 302, 302, 302, 303, 303, 303, 386, 386, 386, 400, 400, 403, 403, 403, 427, 438, 438, 438]}, "dispersion_cm-1": {"(ζ, 0, 0)": {"ζ = 0": [0, 0, 0, 99, 99, 99, 106, 106, 106, 201, 201, 201, 221, 221, 225, 225, 230, 241, 241, 241, 244, 244, 244, 249, 249, 249, 274, 279, 279, 291, 291, 292, 301, 302, 302, 308, 367, 367, 367, 377, 377, 379, 384, 384, 384, 425, 425, 425], "ζ = 1/4*": [72, 72, 86, 106, 109, 109, 117, 132, 132, 187, 188, 188, 193, 205, 205, 208, 225, 225, 233, 236, 236, 251, 255, 267, 267, 267, 270, 287, 287, 288, 293, 299, 305, 305, 307, 316, 353, 353, 367, 377, 377, 379, 382, 389, 389, 420, 426, 426], "ζ = 1/2": [116, 118, 118, 128, 128, 135, 149, 150, 150, 167, 170, 173, 176, 176, 179, 179, 214, 214, 228, 228, 243, 264, 265, 267, 271, 272, 272, 280, 293, 293, 293, 307, 307, 311, 312, 324, 344, 344, 366, 372, 377, 377, 387, 390, 390, 413, 428, 428]}, "(ζ, ζ, 0)": {"ζ = 0": [0, 0, 0, 99, 99, 99, 106, 106, 106, 201, 201, 201, 221, 221, 225, 225, 230, 241, 241, 241, 244, 244, 244, 249, 249, 249, 274, 279, 279, 291, 291, 292, 301, 302, 302, 308, 367, 367, 367, 377, 377, 379, 384, 384, 384, 425, 425, 425], "ζ = 1/4*": [58, 100, 104, 112, 119, 132, 135, 139, 148, 160, 174, 181, 190, 199, 215, 220, 225, 228, 234, 236, 241, 243, 247, 255, 261, 265, 272, 272, 277, 286, 289, 300, 305, 308, 316, 334, 349, 359, 359, 377, 380, 381, 386, 390, 395, 421, 423, 433], "ζ = 1/2": [90, 92, 92, 99, 132, 145, 145, 161, 162, 166, 166, 182, 197, 214, 214, 221, 223, 233, 233, 242, 244, 244, 244, 249, 250, 250, 267, 270, 271, 276, 276, 283, 286, 308, 308, 340, 362, 371, 371, 382, 382, 382, 400, 402, 402, 419, 419, 449]}, "(ζ, ζ, ζ)": {"ζ = 0": [0, 0, 0, 99, 99, 99, 106, 106, 106, 201, 201, 201, 221, 221, 225, 225, 230, 241, 241, 241, 244, 244, 244, 249, 249, 249, 274, 279, 279, 291, 291, 292, 301, 302, 302, 308, 367, 367, 367, 377, 377, 379, 384, 384, 384, 425, 425, 425], "ζ = 1/4*": [85, 85, 114, 114, 119, 140, 140, 143, 155, 164, 164, 188, 201, 201, 201, 206, 206, 211, 234, 236, 236, 249, 249, 255, 266, 266, 267, 277, 277, 285, 291, 291, 311, 312, 312, 322, 363, 363, 369, 384, 386, 386, 388, 394, 394, 426, 426, 432], "ζ = 1/2": [121, 121, 121, 133, 133, 135, 135, 135, 162, 162, 162, 165, 165, 165, 177, 177, 193, 200, 200, 200, 258, 258, 258, 261, 268, 268, 268, 294, 294, 295, 302, 302, 302, 303, 303, 303, 386, 386, 386, 400, 400, 403, 403, 403, 427, 438, 438, 438]}}, "density_of_states": {"bin_width_cm-1": 25, "percent_of_modes": [0, 0, 1, 2, 7, 7, 5, 7, 7, 9, 10, 10, 7, 2, 5, 12, 4, 4]}, "mean_frequency_cm-1": 260, "mean_frequency_by_element_cm-1": {"Li": 296, "Mg": 227, "Si": 221}, "debye_temperature_of_the_mean_frequency_K": 499, "widest_gap_cm-1": 0, "zero_point_energy_meV_per_atom": 48.4, "vibrational_free_energy_meV_per_atom": {"50 K": 48, "100 K": 47, "200 K": 36, "298 K": 17, "600 K": -83, "1000 K": -274}, "vibrational_entropy_J_per_K_mol_atoms": {"50 K": 0.9, "100 K": 5.0, "200 K": 15.0, "298 K": 23.1, "600 K": 39.2, "1000 K": 51.7}, "isochoric_heat_capacity_J_per_K_mol_atoms": {"50 K": 2.7, "100 K": 9.9, "200 K": 18.5, "298 K": 21.6, "600 K": 24.1, "1000 K": 24.6}, "isochoric_specific_heat_at_298_K_J_per_g_K": 1.31, "mean_on_site_force_constant_N_per_m": {"Li": 40, "Mg": 84, "Si": 88}, "rms_displacement_along_one_axis_at_298_K_Å": {"Li": 0.153, "Mg": 0.103, "Si": 0.095}, "rms_displacement_along_one_axis_at_0_K_Å": {"Li": 0.099, "Mg": 0.06, "Si": 0.056}}, "ground_state": {"method": "r²SCAN", "program": "dft", "energy_above_hull_meV_per_atom": 7, "magnetic_order": "none"}, "notes_on_the_results": {"notes": ["The optical frequencies at Γ are without the shift of the longitudinal modes, which takes none above the highest.", "The zone's boundary is listed only where a wave doubles the cell. The softest mode there has 36% of its kinetic energy on Li, 35% on Mg and 30% on Si. Li moves furthest.", "The spectrum has no gap wider than 6 cm⁻¹.", "The remaining notes are on the crystal's structure and ground state.", "The crystal lies 7 meV per atom above another structure of this formula, one from our own calculations in space group P6_3mc.", "In r²SCAN, a gap as narrow as this crystal's is often half the real one, or less."]}, "run_times": {"this_property": ["r²SCAN single point (16 atoms, 256 k-points): 15 s on 4 vCPUs (AMD EPYC).", "r²SCAN single point, 28 runs: from 13 s (16 atoms, 256 k-points) to 31 s (32 atoms, 128 k-points) on 16 vCPUs (AMD EPYC), summing to 11 min.", "r²SCAN DFPT permittivity and Born charges with their ground state (16 atoms, 256 k-points, 18×18×18 k-mesh for the density and further k-points of its own for the field's response): 50 s on 16 vCPUs (AMD EPYC).", "phonopy, phonon spectrum and thermal properties from given force constants (16 atoms): 2 s on 4 vCPUs (AMD EPYC).", "phonopy, phonon density of states from given force constants (16 atoms): 2 s on 4 vCPUs (AMD EPYC).", "phonopy, phonon dispersion from given force constants (16 atoms): 2 s on 4 vCPUs (AMD EPYC).", "Together these used 3.2 vCPU-hours."]}}